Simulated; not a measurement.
{"formula": "K4AgBr5", "space_group": "I4", "property": "electric field gradients and quadrupole couplings", "method": {"name": "r²SCAN+rVV10", "program": "dft", "known_error": "In our tests on 74 crystals, 83 quadrupole couplings of various elements lay typically 10% from the measured ones, and within 25% four times in five, though small ones can be far off."}, "notes": ["The gradients are for atoms at rest. Vzz is the tensor's principal value of largest size. A coupling is the size of eQVzz/h, for the isotope's tabulated quadrupole moment Q (Stone, IAEA, INDC(NDS)-0833, 2021). A site's number counts its element's sites in the structure's order.", "The remaining notes are on the crystal's structure and ground state.", "r²SCAN+rVV10 puts Cu's and Ag's filled d levels too high, so such a compound's gap is typically 1 to 2 eV too narrow, and can close."], "caution": "Some of these results are doubtful; see the notes after them.", "values": {"sites": {"K": {"Vzz_1e21_V_per_m2": -0.76, "asymmetry": 0.98, "isotope": "39K", "quadrupole_coupling_size_MHz": 1.11, "highest_NQR_line_MHz": 0.64}, "Ag": {"Vzz_1e21_V_per_m2": 1.94, "asymmetry": 0.0}, "Br1": {"Vzz_1e21_V_per_m2": 10.1, "asymmetry": 0.0, "Vzz_axis": "along c (towards a neighbouring Ag)", "isotope": "79Br", "quadrupole_coupling_size_MHz": 75.2, "highest_NQR_line_MHz": 37.6}, "Br2": {"Vzz_1e21_V_per_m2": 7.92, "asymmetry": 0.11, "Vzz_axis": "towards a neighbouring Ag", "isotope": "79Br", "quadrupole_coupling_size_MHz": 59.1, "highest_NQR_line_MHz": 29.6}}}, "structure": {"cell": {"a": 10.019, "c": 6.46}, "sites": [["K", "8c", 0.0933, 0.2992, 0], ["Ag", "2a", 0, 0, 0.454], ["Br", "2a", 0, 0, 0.0157], ["Br", "8c", 0.0916, 0.2767, 0.5008]], "relaxed_in": "r²SCAN+rVV10", "starting_structure": "a calculated one from the Alexandria database"}, "ground_state": {"method": "r²SCAN+rVV10", "program": "dft", "energy_above_hull_meV_per_atom": 30, "magnetic_order": "none"}, "notes_on_the_results": {"notes": ["By Löwdin's projections, Br1's p orbital along the axis of Vzz holds 1.87 electrons, and the two across it 1.93 each on average; Br2's p orbital along the axis of Vzz holds 1.88 electrons, and the two across it 1.93 each on average. These counts move charge from anions to cations, so they compare only between sites with like neighbours, and to about 0.03 electron. In our tests an imbalance of under 0.2 electron followed the gradient poorly.", "Where the asymmetry is near 1, Vzz's sign and axis say little."]}, "run_times": {"this_property": ["r²SCAN+rVV10 single point with electric field gradients (10 atoms, 160 k-points): 45 s on 4 vCPUs (Intel Xeon).", "r²SCAN+rVV10 single point (10 atoms, 160 k-points): 60 s on 4 vCPUs (Intel Xeon).", "Together these used 7.0 vCPU-minutes."]}}